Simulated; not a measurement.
{"series": "Dopants on 2.78% of the Al sites of AlN (1.3×10²¹ cm⁻³)", "what_changes": "the dopant", "about": "These values are gathered from the members' own records, and the series may have further members that aren't given here. A pair of members is compared in the methods that have both. The methods disagree on it if two put it in opposite orders, each by more than any stated margin, and it's otherwise too close to tell if one is within that margin. Signs are counted likewise. A percentage is null where the mean size is within the margin. Agreement between methods doesn't show that they're right.", "quantities": [{"quantity": "free electrons for each dopant, with holes negative", "methods_and_checks": ["Plane-wave PAW calculations in VASP 6.6.1 (our patched build) of ordered supercells with the undoped lattice, on r²SCAN's structures (with rVV10 in a layered host), with no spin–orbit coupling. Our own script unfolds their bands onto the host's."], "members": [{"member": "B", "HSE06": 0.0, "r²SCAN": 0.0, "TASK": 0.0, "LAK": 0.0}, {"member": "C", "note": "It lowers its site's symmetry to the point group m. In HSE06, r²SCAN, TASK and LAK it has a moment. In HSE06 and LAK a band edge isn't well defined. In r²SCAN and TASK other states lie between the host's edges, so the cell's own gap is narrower.", "HSE06": 0.0, "r²SCAN": 0.0, "TASK": 0.0, "LAK": 0.0}, {"member": "Si", "note": "It lowers its site's symmetry to the point group m. Another site or form lies close, and the other methods might prefer it. In HSE06, r²SCAN, TASK and LAK it has a moment. In r²SCAN a band edge isn't well defined. In HSE06, TASK and LAK other states lie between the host's edges, so the cell's own gap is narrower.", "HSE06": 0.0, "r²SCAN": 0.0, "TASK": 0.0, "LAK": 0.0}, {"member": "Sc", "HSE06": 0.0, "r²SCAN": 0.0, "TASK": 0.0, "LAK": 0.0}, {"member": "Ga", "HSE06": 0.0, "r²SCAN": 0.0, "TASK": 0.0, "LAK": 0.0}, {"member": "Ge", "note": "In HSE06, r²SCAN, TASK and LAK it has a moment. In HSE06, r²SCAN, TASK and LAK a band edge isn't well defined.", "HSE06": 0.0, "r²SCAN": 0.0, "TASK": 0.0, "LAK": 0.0}, {"member": "Y", "note": "In HSE06, r²SCAN, TASK and LAK other states lie between the host's edges, so the cell's own gap is narrower.", "HSE06": 0.0, "r²SCAN": 0.0, "TASK": 0.0, "LAK": 0.0}, {"member": "In", "HSE06": 0.0, "r²SCAN": 0.0, "TASK": 0.0, "LAK": 0.0}, {"member": "Sn", "note": "In HSE06, r²SCAN, TASK and LAK it has a moment. In HSE06, r²SCAN, TASK and LAK a band edge isn't well defined.", "HSE06": 0.0, "r²SCAN": 0.0, "TASK": 0.0, "LAK": 0.0}, {"member": "Tl", "note": "In TASK and LAK a band edge isn't well defined.", "HSE06": 0.0, "r²SCAN": 0.0, "TASK": 0.0, "LAK": 0.0}, {"member": "Pb", "note": "In HSE06, r²SCAN, TASK and LAK it has a moment. In HSE06, r²SCAN, TASK and LAK a band edge isn't well defined.", "HSE06": 0.0, "r²SCAN": 0.0, "TASK": 0.0, "LAK": 0.0}], "agreement": {"margin": 0.15, "all methods": {"on_each_member's_sign": {"agree": 0, "disagree": 0, "too_close_to_tell": 11}, "on_each_pair's_order": {"agree": 0, "disagree": 0, "too_close_to_tell": 55}}, "r²SCAN against HSE06": {"on_each_member's_sign": {"agree": 0, "disagree": 0, "too_close_to_tell": 11}, "on_each_pair's_order": {"agree": 0, "disagree": 0, "too_close_to_tell": 55}, "mean_difference": 0.0, "mean_absolute_difference_as_percent_of_the_mean_size": null, "mean_absolute_difference_in_changes_between_members_as_percent_of_their_mean_size": null}, "TASK against HSE06": {"on_each_member's_sign": {"agree": 0, "disagree": 0, "too_close_to_tell": 11}, "on_each_pair's_order": {"agree": 0, "disagree": 0, "too_close_to_tell": 55}, "mean_difference": 0.0, "mean_absolute_difference_as_percent_of_the_mean_size": null, "mean_absolute_difference_in_changes_between_members_as_percent_of_their_mean_size": null}, "LAK against HSE06": {"on_each_member's_sign": {"agree": 0, "disagree": 0, "too_close_to_tell": 11}, "on_each_pair's_order": {"agree": 0, "disagree": 0, "too_close_to_tell": 55}, "mean_difference": 0.0, "mean_absolute_difference_as_percent_of_the_mean_size": null, "mean_absolute_difference_in_changes_between_members_as_percent_of_their_mean_size": null}}}, {"quantity": "the gap between the cell's own filled and empty bands, at the undoped lattice, in eV", "methods_and_checks": ["Plane-wave PAW calculations in VASP 6.6.1 (our patched build) of ordered supercells with the undoped lattice, on r²SCAN's structures (with rVV10 in a layered host), with no spin–orbit coupling. Our own script unfolds their bands onto the host's. It's over the k-points that were run, and counts the dopant's own bands. It's negative where they overlap, and isn't given where the carriers are clearly free or a band is partly filled."], "members": [{"member": "B", "HSE06": 5.457, "r²SCAN": 4.753, "TASK": 5.719, "LAK": 5.22}, {"member": "C", "note": "It lowers its site's symmetry to the point group m. In HSE06, r²SCAN, TASK and LAK it has a moment. In HSE06 and LAK a band edge isn't well defined. In r²SCAN and TASK other states lie between the host's edges, so the cell's own gap is narrower.", "HSE06": 2.435, "r²SCAN": 1.868, "TASK": 2.28, "LAK": 2.171}, {"member": "Si", "note": "It lowers its site's symmetry to the point group m. Another site or form lies close, and the other methods might prefer it. In HSE06, r²SCAN, TASK and LAK it has a moment. In r²SCAN a band edge isn't well defined. In HSE06, TASK and LAK other states lie between the host's edges, so the cell's own gap is narrower.", "HSE06": 0.908, "r²SCAN": 0.506, "TASK": 1.042, "LAK": 0.889}, {"member": "Sc", "HSE06": 5.637, "r²SCAN": 4.938, "TASK": 5.933, "LAK": 5.416}, {"member": "Ga", "HSE06": 5.518, "r²SCAN": 4.804, "TASK": 5.769, "LAK": 5.281}, {"member": "Ge", "note": "In HSE06, r²SCAN, TASK and LAK it has a moment. In HSE06, r²SCAN, TASK and LAK a band edge isn't well defined.", "HSE06": 0.915, "r²SCAN": 0.425, "TASK": 0.746, "LAK": 0.787}, {"member": "Y", "note": "In HSE06, r²SCAN, TASK and LAK other states lie between the host's edges, so the cell's own gap is narrower.", "HSE06": 5.501, "r²SCAN": 4.745, "TASK": 5.726, "LAK": 5.194}, {"member": "In", "HSE06": 5.38, "r²SCAN": 4.649, "TASK": 5.536, "LAK": 5.108}, {"member": "Sn", "note": "In HSE06, r²SCAN, TASK and LAK it has a moment. In HSE06, r²SCAN, TASK and LAK a band edge isn't well defined.", "HSE06": 0.962, "r²SCAN": 0.454, "TASK": 0.722, "LAK": 0.831}, {"member": "Tl", "note": "In TASK and LAK a band edge isn't well defined.", "HSE06": 4.904, "r²SCAN": 4.069, "TASK": 4.552, "LAK": 4.383}, {"member": "Pb", "note": "In HSE06, r²SCAN, TASK and LAK it has a moment. In HSE06, r²SCAN, TASK and LAK a band edge isn't well defined.", "HSE06": 1.123, "r²SCAN": 0.504, "TASK": 0.581, "LAK": 0.769}], "agreement": {"margin": 0.01, "all methods": {"on_each_member's_sign": {"agree": 11, "disagree": 0}, "on_each_pair's_order": {"agree": 48, "disagree": 6, "too_close_to_tell": 1}}, "r²SCAN against HSE06": {"on_each_member's_sign": {"agree": 11, "disagree": 0}, "on_each_pair's_order": {"agree": 51, "disagree": 1, "too_close_to_tell": 3}, "mean_difference": -0.639, "mean_absolute_difference_as_percent_of_the_mean_size": 18.1, "mean_absolute_difference_in_changes_between_members_as_percent_of_their_mean_size": 6.4}, "TASK against HSE06": {"on_each_member's_sign": {"agree": 11, "disagree": 0}, "on_each_pair's_order": {"agree": 48, "disagree": 5, "too_close_to_tell": 2}, "mean_difference": -0.0122, "mean_absolute_difference_as_percent_of_the_mean_size": 7.2, "mean_absolute_difference_in_changes_between_members_as_percent_of_their_mean_size": 13.7}, "LAK against HSE06": {"on_each_member's_sign": {"agree": 11, "disagree": 0}, "on_each_pair's_order": {"agree": 49, "disagree": 5, "too_close_to_tell": 1}, "mean_difference": -0.245, "mean_absolute_difference_as_percent_of_the_mean_size": 6.9, "mean_absolute_difference_in_changes_between_members_as_percent_of_their_mean_size": 6.1}}}, {"quantity": "the change in the gap between the host's band edges, at the undoped lattice, in eV", "methods_and_checks": ["Plane-wave PAW calculations in VASP 6.6.1 (our patched build) of ordered supercells with the undoped lattice, on r²SCAN's structures (with rVV10 in a layered host), with no spin–orbit coupling. Our own script unfolds their bands onto the host's. None of these functionals has the carriers' dynamical screening, which narrows a real doped crystal's gap, and only the hybrid has part of their exchange. The gap's narrowing by carriers missed our check: for Si in β-Ga₂O₃ and Zn in GaAs, HSE06 gave only about 12% of that inferred from measurements, and the meta-GGAs about 5%. For 11 isovalent dopants in tetrahedral hosts and In₂O₃, HSE06's change of gap, with the lattice free, always had the measured sign, and a median error of 0.02 eV, or 18% (15 to 34% in the meta-GGAs). It missed our check on the differences between one host's dopants. The array's shape matters. For 147 dopants in two shapes of cell, scaled to one concentration, r²SCAN's change of gap differed by a median of 0.012 eV (28% of it), and for one in ten by over 0.04 eV, or more than its own size. The edges are the host's own, at Γ and at Γ, and each is the mean of any states that the dopant splits, at one k-point of the cell. Its own states, a split-off one or another valley may lie further into the gap."], "members": [{"member": "B", "HSE06": -0.125, "r²SCAN": -0.129, "TASK": -0.156, "LAK": -0.145}, {"member": "C", "note": "It lowers its site's symmetry to the point group m. In HSE06, r²SCAN, TASK and LAK it has a moment. In HSE06 and LAK a band edge isn't well defined. In r²SCAN and TASK other states lie between the host's edges, so the cell's own gap is narrower.", "r²SCAN": -0.277, "TASK": -0.312}, {"member": "Si", "note": "It lowers its site's symmetry to the point group m. Another site or form lies close, and the other methods might prefer it. In HSE06, r²SCAN, TASK and LAK it has a moment. In r²SCAN a band edge isn't well defined. In HSE06, TASK and LAK other states lie between the host's edges, so the cell's own gap is narrower.", "HSE06": 0.011, "TASK": -0.012, "LAK": 0.002}, {"member": "Sc", "HSE06": 0.054, "r²SCAN": 0.056, "TASK": 0.057, "LAK": 0.051}, {"member": "Ga", "HSE06": -0.064, "r²SCAN": -0.079, "TASK": -0.106, "LAK": -0.084}, {"member": "Ge", "note": "In HSE06, r²SCAN, TASK and LAK it has a moment. In HSE06, r²SCAN, TASK and LAK a band edge isn't well defined."}, {"member": "Y", "note": "In HSE06, r²SCAN, TASK and LAK other states lie between the host's edges, so the cell's own gap is narrower.", "HSE06": 0.006, "r²SCAN": 0.005, "TASK": 0.005, "LAK": -0.005}, {"member": "In", "HSE06": -0.203, "r²SCAN": -0.234, "TASK": -0.34, "LAK": -0.256}, {"member": "Sn", "note": "In HSE06, r²SCAN, TASK and LAK it has a moment. In HSE06, r²SCAN, TASK and LAK a band edge isn't well defined."}, {"member": "Tl", "note": "In TASK and LAK a band edge isn't well defined.", "HSE06": -0.678, "r²SCAN": -0.813}, {"member": "Pb", "note": "In HSE06, r²SCAN, TASK and LAK it has a moment. In HSE06, r²SCAN, TASK and LAK a band edge isn't well defined."}], "agreement": {"margin": 0.01, "all methods": {"on_each_member's_sign": {"agree": 6, "disagree": 1, "too_close_to_tell": 1}, "on_each_pair's_order": {"agree": 23, "disagree": 1, "too_close_to_tell": 1}}, "r²SCAN against HSE06": {"on_each_member's_sign": {"agree": 5, "disagree": 0, "too_close_to_tell": 1}, "on_each_pair's_order": {"agree": 15, "disagree": 0}, "mean_difference": -0.0307, "mean_absolute_difference_as_percent_of_the_mean_size": 16.6, "mean_absolute_difference_in_changes_between_members_as_percent_of_their_mean_size": 18.1}, "TASK against HSE06": {"on_each_member's_sign": {"agree": 4, "disagree": 1, "too_close_to_tell": 1}, "on_each_pair's_order": {"agree": 14, "disagree": 0, "too_close_to_tell": 1}, "mean_difference": -0.0385, "mean_absolute_difference_as_percent_of_the_mean_size": 51.2, "mean_absolute_difference_in_changes_between_members_as_percent_of_their_mean_size": 47.1}, "LAK against HSE06": {"on_each_member's_sign": {"agree": 4, "disagree": 0, "too_close_to_tell": 2}, "on_each_pair's_order": {"agree": 14, "disagree": 0, "too_close_to_tell": 1}, "mean_difference": -0.0193, "mean_absolute_difference_as_percent_of_the_mean_size": 25.1, "mean_absolute_difference_in_changes_between_members_as_percent_of_their_mean_size": 16.6}}}, {"quantity": "the change in the gap once the lattice is free, in eV", "methods_and_checks": ["Plane-wave PAW calculations in VASP 6.6.1 (our patched build) of ordered supercells with the undoped lattice, on r²SCAN's structures (with rVV10 in a layered host), with no spin–orbit coupling. Our own script unfolds their bands onto the host's. None of these functionals has the carriers' dynamical screening, which narrows a real doped crystal's gap, and only the hybrid has part of their exchange. The gap's narrowing by carriers missed our check: for Si in β-Ga₂O₃ and Zn in GaAs, HSE06 gave only about 12% of that inferred from measurements, and the meta-GGAs about 5%. For 11 isovalent dopants in tetrahedral hosts and In₂O₃, HSE06's change of gap, with the lattice free, always had the measured sign, and a median error of 0.02 eV, or 18% (15 to 34% in the meta-GGAs). It missed our check on the differences between one host's dopants. The array's shape matters. For 147 dopants in two shapes of cell, scaled to one concentration, r²SCAN's change of gap differed by a median of 0.012 eV (28% of it), and for one in ten by over 0.04 eV, or more than its own size. The edges are the host's own, at Γ and at Γ, and each is the mean of any states that the dopant splits, at one k-point of the cell. Its own states, a split-off one or another valley may lie further into the gap. To that is added the undoped host's change of gap, in r²SCAN, under the strain that would free the doped cell."], "members": [{"member": "B", "HSE06": -0.007, "r²SCAN": -0.011, "TASK": -0.038, "LAK": -0.027}, {"member": "C", "note": "It lowers its site's symmetry to the point group m. In HSE06, r²SCAN, TASK and LAK it has a moment. In HSE06 and LAK a band edge isn't well defined. In r²SCAN and TASK other states lie between the host's edges, so the cell's own gap is narrower.", "r²SCAN": -0.227, "TASK": -0.262}, {"member": "Si", "note": "It lowers its site's symmetry to the point group m. Another site or form lies close, and the other methods might prefer it. In HSE06, r²SCAN, TASK and LAK it has a moment. In r²SCAN a band edge isn't well defined. In HSE06, TASK and LAK other states lie between the host's edges, so the cell's own gap is narrower.", "HSE06": 0.049, "TASK": 0.025, "LAK": 0.039}, {"member": "Sc", "HSE06": -0.048, "r²SCAN": -0.046, "TASK": -0.045, "LAK": -0.052}, {"member": "Ga", "HSE06": -0.086, "r²SCAN": -0.1, "TASK": -0.128, "LAK": -0.106}, {"member": "Ge", "note": "In HSE06, r²SCAN, TASK and LAK it has a moment. In HSE06, r²SCAN, TASK and LAK a band edge isn't well defined."}, {"member": "Y", "note": "In HSE06, r²SCAN, TASK and LAK other states lie between the host's edges, so the cell's own gap is narrower.", "HSE06": -0.164, "r²SCAN": -0.166, "TASK": -0.166, "LAK": -0.176}, {"member": "In", "HSE06": -0.31, "r²SCAN": -0.341, "TASK": -0.447, "LAK": -0.364}, {"member": "Sn", "note": "In HSE06, r²SCAN, TASK and LAK it has a moment. In HSE06, r²SCAN, TASK and LAK a band edge isn't well defined."}, {"member": "Tl", "note": "In TASK and LAK a band edge isn't well defined.", "HSE06": -0.811, "r²SCAN": -0.946}, {"member": "Pb", "note": "In HSE06, r²SCAN, TASK and LAK it has a moment. In HSE06, r²SCAN, TASK and LAK a band edge isn't well defined."}], "agreement": {"margin": 0.01, "all methods": {"on_each_member's_sign": {"agree": 7, "disagree": 0, "too_close_to_tell": 1}, "on_each_pair's_order": {"agree": 24, "disagree": 0, "too_close_to_tell": 1}}, "r²SCAN against HSE06": {"on_each_member's_sign": {"agree": 5, "disagree": 0, "too_close_to_tell": 1}, "on_each_pair's_order": {"agree": 15, "disagree": 0}, "mean_difference": -0.0307, "mean_absolute_difference_as_percent_of_the_mean_size": 13.2, "mean_absolute_difference_in_changes_between_members_as_percent_of_their_mean_size": 16.0}, "TASK against HSE06": {"on_each_member's_sign": {"agree": 5, "disagree": 0, "too_close_to_tell": 1}, "on_each_pair's_order": {"agree": 14, "disagree": 0, "too_close_to_tell": 1}, "mean_difference": -0.0388, "mean_absolute_difference_as_percent_of_the_mean_size": 36.0, "mean_absolute_difference_in_changes_between_members_as_percent_of_their_mean_size": 35.9}, "LAK against HSE06": {"on_each_member's_sign": {"agree": 5, "disagree": 0, "too_close_to_tell": 1}, "on_each_pair's_order": {"agree": 15, "disagree": 0}, "mean_difference": -0.02, "mean_absolute_difference_as_percent_of_the_mean_size": 18.1, "mean_absolute_difference_in_changes_between_members_as_percent_of_their_mean_size": 12.5}}}, {"quantity": "the lattice's mean linear strain over the dopants' density, in Å³", "methods_and_checks": ["r²SCAN in VASP 6.6.1 (our patched build): the stress of an ordered supercell, relaxed at the undoped lattice, over the host's stiffness. Against measured lattices, for 17 dopants in Si, Ge, diamond, GaAs, GaSb and two oxides, the median error in the strain over the dopants' density was 0.25 Å³, or 9%, with every sign right, which passed our check. In those oxides, Nb's in SrTiO₃ was 1% too large, and Sn's in In₂O₃ 37% too small. It has no layered host."], "members": [{"member": "B", "r²SCAN": -3.23}, {"member": "C", "note": "It lowers its site's symmetry to the point group m. In HSE06, r²SCAN, TASK and LAK it has a moment. In HSE06 and LAK a band edge isn't well defined. In r²SCAN and TASK other states lie between the host's edges, so the cell's own gap is narrower.", "r²SCAN": -2.0}, {"member": "Si", "note": "It lowers its site's symmetry to the point group m. Another site or form lies close, and the other methods might prefer it. In HSE06, r²SCAN, TASK and LAK it has a moment. In r²SCAN a band edge isn't well defined. In HSE06, TASK and LAK other states lie between the host's edges, so the cell's own gap is narrower.", "r²SCAN": -0.38}, {"member": "Sc", "r²SCAN": 2.47}, {"member": "Ga", "r²SCAN": 0.71}, {"member": "Ge", "note": "In HSE06, r²SCAN, TASK and LAK it has a moment. In HSE06, r²SCAN, TASK and LAK a band edge isn't well defined.", "r²SCAN": 2.06}, {"member": "Y", "note": "In HSE06, r²SCAN, TASK and LAK other states lie between the host's edges, so the cell's own gap is narrower.", "r²SCAN": 4.37}, {"member": "In", "r²SCAN": 3.06}, {"member": "Sn", "note": "In HSE06, r²SCAN, TASK and LAK it has a moment. In HSE06, r²SCAN, TASK and LAK a band edge isn't well defined.", "r²SCAN": 3.91}, {"member": "Tl", "note": "In TASK and LAK a band edge isn't well defined.", "r²SCAN": 3.91}, {"member": "Pb", "note": "In HSE06, r²SCAN, TASK and LAK it has a moment. In HSE06, r²SCAN, TASK and LAK a band edge isn't well defined.", "r²SCAN": 4.91}]}, {"quantity": "the scattering potential for electrons, in eV Å³", "methods_and_checks": ["Plane-wave PAW calculations in VASP 6.6.1 (our patched build) of ordered supercells with the undoped lattice, on r²SCAN's structures (with rVV10 in a layered host), with no spin–orbit coupling. Our own script unfolds their bands onto the host's. The array folds host states near the conduction edge onto each other, and the dopant's self-consistent potential mixes them. The scattering potential is the root-mean-square matrix element between those that first become nearly level, about 0.80 eV from the edge and 0.63 Å⁻¹ apart, times the cell's volume. Where a second band is nearly level at the same wavevector, the mean includes the element with it too, which may be zero by symmetry. In the Born approximation the rate of scattering between them goes as its square. It isn't a mobility, and says nothing of scattering between other states. It's left out where the dopant mixes them strongly with further levels. It hasn't been checked against measurements."], "members": [{"member": "B", "HSE06": 38.0, "r²SCAN": 39.0, "TASK": 44.0, "LAK": 40.0}, {"member": "Si", "note": "It lowers its site's symmetry to the point group m. Another site or form lies close, and the other methods might prefer it. In HSE06, r²SCAN, TASK and LAK it has a moment. In r²SCAN a band edge isn't well defined. In HSE06, TASK and LAK other states lie between the host's edges, so the cell's own gap is narrower.", "HSE06": 44.0, "TASK": 47.0, "LAK": 46.0}, {"member": "Ga", "HSE06": 22.0, "r²SCAN": 25.0, "TASK": 31.0, "LAK": 25.0}, {"member": "Y", "note": "In HSE06, r²SCAN, TASK and LAK other states lie between the host's edges, so the cell's own gap is narrower.", "HSE06": 130.0, "r²SCAN": 150.0}, {"member": "Tl", "note": "In TASK and LAK a band edge isn't well defined.", "HSE06": 48.0, "r²SCAN": 43.0}], "agreement": {"margin": 10.0, "all methods": {"on_each_member's_sign": {"agree": 5, "disagree": 0}, "on_each_pair's_order": {"agree": 6, "disagree": 0, "too_close_to_tell": 2}}, "r²SCAN against HSE06": {"on_each_member's_sign": {"agree": 4, "disagree": 0}, "on_each_pair's_order": {"agree": 5, "disagree": 0, "too_close_to_tell": 1}, "mean_difference": 4.75, "mean_absolute_difference_as_percent_of_the_mean_size": 12.2, "mean_absolute_difference_in_changes_between_members_as_percent_of_their_mean_size": 23.1}, "TASK against HSE06": {"on_each_member's_sign": {"agree": 3, "disagree": 0}, "on_each_pair's_order": {"agree": 2, "disagree": 0, "too_close_to_tell": 1}, "mean_difference": 6.0, "mean_absolute_difference_as_percent_of_the_mean_size": 17.3, "mean_absolute_difference_in_changes_between_members_as_percent_of_their_mean_size": 27.3}, "LAK against HSE06": {"on_each_member's_sign": {"agree": 3, "disagree": 0}, "on_each_pair's_order": {"agree": 2, "disagree": 0, "too_close_to_tell": 1}, "mean_difference": 2.33, "mean_absolute_difference_as_percent_of_the_mean_size": 6.7, "mean_absolute_difference_in_changes_between_members_as_percent_of_their_mean_size": 4.5}}}]}